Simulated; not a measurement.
{"formula": "AlSCl", "space_group": "Pca2_1", "property": "one free layer's structure and bands, and the energy to peel it off the crystal", "method": {"name": "r²SCAN+rVV10, with HSE06 for the gap that is marked so", "program": "dft", "known_error": "In our tests its exfoliation energies lay within the wide scatter of measurements for three crystals and 35% under the one measurement for a fourth, the gaps of 11 monolayers were on average a fifth narrower than tunnelling spectra give on a substrate (which itself narrows them), and the ionisation energies of three dichalcogenides were within 0.15 eV of the usual values on a substrate, so that with the narrow gaps their affinities came out 0.4 to 0.6 eV too large, while wide-gap BN's ionisation energy was 1.5 eV too small. Those tests were all without HSE06."}, "notes": ["X lies along the layer's a, and Y along its b.", "The layer's values leave out spin–orbit coupling.", "The shortest contact between the crystal's layers is Cl–Cl.", "The layer was relaxed with about 14 Å of vacuum between its images, keeping its symmetry, and wasn't tested for distortions or unstable vibrations. Its cell is converged to about 0.3% by its stress, with any steps made between relaxations in fixed cells.", "The space group and the ground state are the bulk crystal's, as are the sizes of the errors in the later notes, though their warnings about the method hold for the layer too.", "The remaining notes are on the crystal's structure and ground state.", "The gap in r²SCAN+rVV10 is typically 20 to 30% too narrow, by our tests."], "caution": "Some of these results are doubtful; see the notes after them.", "structure": {"free_layer": {"layer_group_in_its_standard_setting": "pb2_1a", "cell": {"a": 5.969, "b": 6.346, "gamma": 90.0}, "columns": ["element", "x", "y", "height_Å"], "atoms": [["Al", 0.0551, 0.4227, -1.012], ["Al", 0.5551, 0.0773, -1.012], ["Al", 0.0551, 0.9227, 1.012], ["Al", 0.5551, 0.5773, 1.012], ["S", 0.4383, 0.4194, -0.918], ["S", 0.9383, 0.0806, -0.918], ["S", 0.4383, 0.9194, 0.918], ["S", 0.9383, 0.5806, 0.918], ["Cl", 0.4457, 0.9416, -2.792], ["Cl", 0.9457, 0.5584, -2.792], ["Cl", 0.4457, 0.4416, 2.792], ["Cl", 0.9457, 0.0584, 2.792]], "relaxed_in": "r²SCAN+rVV10"}, "bulk_crystal": {"cell": {"a": 6.345, "b": 7.492, "c": 5.981}, "sites": [["Al", "4a", 0.0763, 0.133, 0], ["S", "4a", 0.0816, 0.1247, 0.3828], ["Cl", "4a", 0.068, 0.6336, 0.3875]], "relaxed_in": "r²SCAN+rVV10", "starting_structure": "a calculated one, made by putting other elements into a structure from the Materials Project or the Crystallography Open Database and relaxing it with the learned potential PET-OMat"}}, "values": {"exfoliation_energy_meV_per_Å2": 12.1, "exfoliation_energy_meV_per_atom": 38, "layer_band_gap_eV": 5.15, "layer_gap_is_direct": null, "layer_least_direct_gap_eV": 5.16, "layer_least_direct_gap_at": "a point 0.9 of the way from Γ to X", "layer_band_gap_hse06_eV": 5.83, "layer_ionisation_energy_eV": 8.39, "layer_electron_affinity_eV": 3.24, "layer_magnetic_order": "none", "layer_thickness_between_outermost_nuclei_Å": 5.58, "layer_strain_when_freed_percent": {"least": -0.2, "greatest": 0.0}, "layer_spacing_in_the_crystal_Å": 7.49, "shortest_contact_between_layers_Å": 3.7}, "ground_state": {"method": "r²SCAN+rVV10", "program": "dft", "energy_above_hull_meV_per_atom": 12, "magnetic_order": "none"}, "notes_on_the_results": {"notes": ["The layer's gap comes out indirect, with its valence top at X and its conduction bottom at a point 0.8 of the way from Γ to X, but by under 0.1 eV, too little for the method to settle.", "In HSE06, by the DFT code, at the same positions and without spin–orbit coupling, the layer's gap is 5.83 eV, direct or nearly so. The crystal's gap in HSE06 is 5.65 eV.", "The remaining notes are on the crystal's structure and ground state.", "The crystal's relaxation moved far from the starting structure."]}, "run_times": {"this_property": ["r²SCAN+rVV10 single point, 8 runs (12 atoms): from 7 s (4×4×4 k-mesh) to 21 s (16 k-points, cell with vacuum) on 4 vCPUs, summing to 1.9 min.", "r²SCAN+rVV10 relaxation in a fixed cell, 4 runs (12 atoms, 16 k-points, cell with vacuum): from 9 s (4 steps) to 20 s (5 steps) on 16 vCPUs (Intel Xeon), summing to 53 s.", "r²SCAN+rVV10 single point with band energies, 2 runs (12 atoms, 16 k-points, cell with vacuum): 17 s (bands at 38 k-points) and 22 s (bands at 48 k-points) on 16 vCPUs (Intel Xeon).", "r²SCAN+rVV10 single point with band energies (12 atoms, 16 k-points, bands at 10 k-points, cell with vacuum): 30 s on 4 vCPUs (Intel Xeon).", "HSE06 single point with band energies (12 atoms, 12 k-points, bands at 5 k-points, cell with vacuum): 10 s on 32 vCPUs (AMD EPYC).", "HSE06 single point with band energies (12 atoms, 24 k-points, bands at 5 k-points): 12 s on 16 vCPUs (Intel Xeon).", "Together these used 43 vCPU-minutes."]}}